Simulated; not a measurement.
{"formula": "MoCr10C3", "space_group": "Fm-3m", "property": "relaxed structure and formation energy", "method": {"name": "r²SCAN", "program": "dft", "known_error": "On magnetic metals in our tests, it missed measured formation enthalpies by 0.08 eV per atom and volumes by 2% on average. Its competing phases and elements may have used any of our builds. Put on one zero, their energies agreed within 0.13 meV per atom in nine of ten, but about one magnetic run in fifty ended in another state."}, "notes": ["A learned potential took the relaxation's first steps, and DFT finished it. No distortion of lower symmetry was looked for, except any that an order of spins or orbitals brings, so the crystal may be unstable against one.", "The hull is built from a list of measured and predicted phases of these elements, in the same method. Most of those were relaxed by a learned potential and then loosely by DFT, which in a few left the potential's cell as it was.", "In our tests the cohesive energies of 22 transition metals missed by 0.4 eV per atom on average, and a compound carries its elements' errors in proportion.", "The states at the Fermi level are averaged over about 0.1 eV.", "A label such as Cr1 counts that element's sites, in the structure's order.", "The formation energy is relative to bcc Mo, antiferromagnetic bcc Cr and graphite.", "Our list of phases has no other structure of this formula, so none was compared.", "r²SCAN puts the magnetic metals Cr, Fe and Co too low in energy beside many of their compounds, so one that has been made can seem unstable, most of all where that element is among its competing phases. In our tests, the formation energies of CoSb, Co₂P, Zr₂Co, HfCo₂, FeGe, FeSi and Cr₃Si lay about 0.1 to 0.2 eV per atom above measured ones, but those of Pt's alloys with Cr or Fe (CrPt₃, FePt, FePt₃ and Fe₃Pt) lay about as far below.", "r²SCAN can give a metal moments that are too large, or that the real one lacks, and can choose the wrong order."], "caution": "Some of these results are doubtful; see the notes after them.", "values": {"formation_energy_eV_per_atom": 0.101, "energy_above_hull_meV_per_atom": 125, "cohesive_energy_eV_per_atom": 4.42, "band_gap_eV": 0.0, "states_at_fermi_level_per_eV_per_atom": 0.53, "unenhanced_sommerfeld_coefficient_mJ_per_K2_per_mol_of_atoms": 1.24, "density_g_per_cm3": 6.92, "volume_Å3_per_atom": 11.18, "magnetic_order": "antiferromagnetic", "kind_of_order_is_decided_in_this_method": true, "net_moment_μB_per_formula_unit": 0.0, "dimensions_of_bonding": 3, "is_polar": false, "nearest_neighbours_Å": {"Cr–C": 2.13, "Mo–Cr": 2.52}, "neighbours": {"Mo": "16 Cr (4 at 2.52 and 12 at 2.95 Å)", "Cr1": "3 C at 2.13 Å, 9 Cr (3 at 2.48 and 6 at 2.69 Å) and 1 Mo at 2.52 Å", "Cr2": "2 C at 2.14 Å (152° apart), 9 Cr (1 at 2.42, 4 at 2.60 and 4 at 2.69 Å) and 2 Mo at 2.95 Å", "C": "8 Cr (4 at 2.13 and 4 at 2.14 Å) [CCr₈ square antiprism]"}, "lowest_mixture_of_other_formulas": [{"formula": "Cr", "share_of_atoms": 0.5}, {"formula": "Cr3C2", "space_group": "Pnma", "share_of_atoms": 0.357, "formation_energy_eV_per_atom": -0.004, "structure_is_from": "the Materials Project"}, {"formula": "MoC", "space_group": "P-6m2", "share_of_atoms": 0.143, "formation_energy_eV_per_atom": -0.159, "structure_is_from": "the Materials Project"}], "energy_above_that_mixture_meV_per_atom": 125}, "structure": {"cell": {"a": 10.778}, "sites": [["Mo", "8c", 0.25, 0.25, 0.25], ["Cr", "32f", 0.3848, 0.3848, 0.3848], ["Cr", "48h", 0, 0.1707, 0.1707], ["C", "24e", 0.273, 0, 0]], "relaxed_in": "r²SCAN", "before_relaxation": {"source": "a calculated one from the Alexandria database", "space_group": "Fm-3m", "cell": {"a": 10.598}, "sites": [["Mo", "8c", 0.25, 0.25, 0.25], ["Cr", "32f", 0.3837, 0.3837, 0.3837], ["Cr", "48h", 0, 0.1692, 0.1692], ["C", "24e", 0.2738, 0, 0]]}}, "notes_on_the_results": {"notes": ["Through its 3 C, Cr1 shares edges with 3 Cr, and corners with 15 Cr (Cr–C–Cr 78 to 142°). Through its 2 C, Cr2 shares corners with 14 Cr (Cr–C–Cr 75 to 142°). That count leaves out Mo.", "A non-collinear magnetic order, of which none was calculated, is likely to be lower.", "In its magnetic order, a distortion strains the crystal by up to 0.3% and shifts atoms by up to 0.08 Å, which is averaged out in the structure that is given."]}, "run_times": {"relaxation_and_ground_state": ["The learned potential PET-OMat, first guess at the structure, which DFT may not use (28 atoms): 9 s on 4 vCPUs (Intel Xeon).", "r²SCAN single point, 21 runs (28 atoms): from 10 s (6×6×6 k-mesh, light settings) to 5.5 min (6×6×6 k-mesh, spin-polarised, light settings) on 4 vCPUs, summing to 23 min.", "r²SCAN single point, 5 runs (spin-polarised): from 42 s (28 atoms, 5×5×5 k-mesh, light settings) to 3.7 min (56 atoms, 150 k-points) on 16 vCPUs (AMD EPYC), summing to 10 min.", "r²SCAN single point, 4 runs (spin-polarised): from 4 s (28 atoms, 7×7×7 k-mesh) to 9 s (56 atoms, 150 k-points) on one H100 GPU, summing to 27 s.", "r²SCAN relaxation, 3 runs (28 atoms, 5×5×5 k-mesh): from 61 s (6 steps) to 94 s (spin-polarised, 7 steps) on 4 vCPUs (AMD EPYC), summing to 4.0 min.", "r²SCAN relaxation, 3 runs (spin-polarised): from 84 s (28 atoms, 5×5×5 k-mesh, 7 steps) to 6.5 min (56 atoms, 64 k-points, 9 steps) on 16 vCPUs (AMD EPYC), summing to 13 min.", "r²SCAN relaxation, 2 runs (28 atoms, 5×5×5 k-mesh, spin-polarised): 5 s (7 steps) and 11 s (8 steps) on one H100 GPU.", "r²SCAN single point, with its SCF unconverged, 5 runs (28 atoms, spin-polarised): from 2.7 min to 35 min (both of those: 5×5×5 k-mesh, light settings) on 4 vCPUs, summing to 1.7 h.", "r²SCAN single point, with its SCF unconverged, 2 runs (28 atoms, spin-polarised, light settings): 9.1 min (5×5×5 k-mesh) and 11 min (6×6×6 k-mesh) on 16 vCPUs (AMD EPYC).", "r²SCAN single point, 4 runs (spin-polarised, light settings): from 2.5 min (28 atoms, 5×5×5 k-mesh) to 19 min (56 atoms, 108 k-points) on 16 vCPUs, summing to 32 min.", "r²SCAN single point (28 atoms, 6×6×6 k-mesh, spin-polarised, light settings): 13 min on 32 vCPUs (Intel Xeon).", "r²SCAN single point, 2 runs (spin-polarised, light settings): 11 min (28 atoms, 5×5×5 k-mesh) and 36 min (56 atoms, 108 k-points) on 4 vCPUs.", "r²SCAN single point, 5 runs (28 atoms, spin-polarised): from 53 s to 2.5 min (both of those: 5×5×5 k-mesh, light settings) on one H100 GPU, summing to 9.3 min.", "r²SCAN single point with band energies (28 atoms, 7×7×7 k-mesh, bands at 211 k-points, spin-polarised): 13 s on one H100 GPU.", "r²SCAN single point with band energies (28 atoms, 7×7×7 k-mesh, bands at 210 k-points, spin-polarised): 4.9 min on 16 vCPUs (AMD EPYC).", "Together these used 40 vCPU-hours and 10 min of an H100."]}}